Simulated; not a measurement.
{"material": "amorphous SiO₂/largely crystalline HfO₂ with an oxide layer of 75% Y and 25% P", "family": "dipole layers between amorphous silica and largely crystalline hafnia", "design": {"dopant": "P", "codopant": "Y", "share": 75}, "added_cations_1e14_per_cm2": {"P": 1.81, "Y": 5.44}, "method": "Learned potentials made this structure. NEP89 quenched the two films, and PET-MAD relaxed them, and then, with every mass set to 25 u, melted the middle of the stack at 5000 K, held it at 3200 K for 4.5 ps, cooled it to 1400 K in 9 ps and then to 100 K, and relaxed it. r²SCAN at 500 eV (PAW, Γ point, dipole correction) then relaxed it for up to 12 steps, towards 0.12 eV/Å. Atoms tagged 0 stayed where the potentials put them, and those tagged 2 moved as one body. The undoped stacks' and crystalline oxides' values were calculated beforehand in the DFT code, with the same PAW files. A threshold shift is the vacuum step of a blank, which is the same stack with a layer of HfO₂, less this stack's. In trials with P alone, no chain of bonds joined the silica to the hafnia in 3 of 16 cells. The shift of such a cell is that of two separate faces with the oxide between them, and not of a bonded gate stack.", "check_against_measurements": "This method missed its check: for six elements, differences between mean shifts were 0.32 V off, where 0.25 was allowed and predicting no change gives 0.44. That supports a large change's direction, and not its size. The other quantities are unchecked. No measured shift was compared for P. Measured with Y alone, in other stacks: −0.14 V for 0.1 nm of its oxide, and −0.22 V for 0.7 nm (Zheng et al., IEEE Transactions on Electron Devices, 2022).", "limits": "There is no silicon channel, gate metal or fixed charge, and the layer was put at the interface by hand. The potentials have no explicit long-range electrostatics. PET-MAD's energies favour large dipoles more than r²SCAN's do, so it probably exaggerates differences between layers. The slab's free faces can set its gap. The melt's height is fixed by an assumed volume for each oxide, which the added thickness mostly repeats.", "note": "This is one small glass. Its step scatters from glass to glass by 0.6 to 1.2 V, depending on the layer, so only the mean of many is a prediction. A state's shares are as the DFT code divides it among the atoms, and another division would give other shares.", "zero_of_the_shifts": "The blank only adds HfO₂ to HfO₂, which should shift nothing, yet its vacuum step lies 0.26 ± 0.05 V from that of the stack with no layer, for an unknown cause. So the zero of these shifts is unsure by about that much, and those from the blank were mostly more negative than the measured ones.", "threshold_shift_of_all_cells_V": {"mean": -0.339, "standard_error": 0.076, "cells": 128, "mean_from_the_stack_with_no_layer": -0.074}, "r2SCAN": {"vacuum_step_hafnia_less_silica_eV": -1.681, "slab_gap_eV": 3.722, "highest_filled_state_shares": {"Si": 0.0, "O": 0.94, "Hf": 0.01, "P": 0.0, "Y": 0.05}, "lowest_empty_state_shares": {"Si": 0.0, "O": 0.4, "Hf": 0.6, "P": 0.0, "Y": 0.0}, "threshold_shift_V": 0.288, "largest_force_left_eV_per_angstrom": 0.101, "dopants": {"P": {"effective_coordination_number": 3.88, "oxygen_bond_angstrom": 1.543, "share_of_its_oxygens_on_Si": 0.0, "share_of_its_oxygens_on_Hf": 0.62}, "Y": {"effective_coordination_number": 5.3, "oxygen_bond_angstrom": 2.263, "share_of_its_oxygens_on_Si": 0.2, "share_of_its_oxygens_on_Hf": 0.6}}, "Si_O_Si_bridges": 46, "oxygens_on_one_Si": 4, "O_O_bonds": 0}, "structure_from_the_learned_potentials": {"cell_angstrom": [10.5, 10.5, 29.0], "elements": "Si O O O O O O O O O Si Si O Si O O O O O Si O O Si Si Si O O Si O O O O O Si Si Si Si O O O Si O Si O O Si O Si O O O O O O O Si Si O O Si O Si Si O O Si O O O O O Si Hf Hf O Hf Hf O O O Hf O Hf O O O O O O O O O O O Hf Hf O O O O O O O O O O O Hf O O O Hf O Hf Hf O Hf O O Hf O Hf Hf O O Hf O O Hf O O Hf Hf O Hf O O O Hf O Hf O O Hf O P O O O Y O Y Y O O Y O O O O Y O Y O P O", "tags": "0100100000001111101000011001101000111101010101101010101100100110000111101112121222122222222111221122211212211212121112121222111221112121111212211111111111111111111111", "positions_angstrom": [[1.001, 0.464, 6.016], [0.766, 9.124, 9.698], [0.733, 9.462, 5.39], [10.414, 1.648, 5.675], [3.164, 9.242, 12.231], [9.079, 9.995, 8.354], [3.467, 5.588, 7.229], [7.79, 6.24, 5.028], [2.524, 7.428, 5.403], [0.857, 7.606, 7.341], [3.625, 1.691, 6.48], [9.263, 5.832, 5.611], [9.176, 1.994, 12.089], [3.926, 8.619, 10.988], [6.43, 1.998, 12.173], [7.665, 4.153, 11.903], [7.717, 6.693, 11.296], [1.061, 4.887, 7.578], [0.735, 0.708, 12.715], [0.24, 6.236, 7.971], [2.949, 3.075, 6.967], [9.174, 3.035, 7.708], [0.988, 7.881, 5.739], [8.484, 5.283, 11.096], [2.508, 3.798, 11.029], [4.939, 6.402, 5.08], [7.831, 2.153, 5.65], [0.182, 1.619, 11.5], [0.425, 6.525, 9.536], [4.55, 7.909, 7.16], [4.783, 1.434, 10.233], [6.599, 3.22, 7.708], [0.977, 0.293, 7.622], [2.572, 4.368, 7.841], [7.763, 2.596, 11.523], [0.078, 10.341, 8.907], [0.815, 5.981, 12.439], [7.42, 9.021, 10.206], [10.41, 6.859, 5.019], [5.369, 8.084, 11.682], [3.802, 6.824, 6.195], [7.743, 2.343, 9.916], [9.294, 2.764, 6.084], [8.343, 4.777, 9.509], [5.089, 1.95, 5.812], [6.612, 7.692, 10.702], [2.8, 4.049, 9.428], [7.906, 3.385, 8.685], [1.23, 2.814, 11.237], [3.947, 0.714, 7.714], [4.484, 0.876, 13.08], [9.305, 6.053, 7.235], [10.455, 0.987, 10.031], [6.349, 5.993, 7.19], [2.071, 5.176, 11.734], [4.835, 1.842, 11.822], [7.565, 9.588, 8.684], [6.233, 4.165, 5.254], [2.878, 7.593, 10.233], [6.339, 5.727, 5.584], [6.504, 0.295, 8.458], [4.924, 0.387, 8.997], [1.254, 7.724, 10.315], [2.498, 0.951, 5.568], [7.126, 8.416, 7.665], [6.422, 2.822, 6.121], [9.533, 4.225, 5.359], [9.927, 5.316, 11.835], [5.819, 7.014, 9.457], [3.811, 3.14, 11.803], [4.452, 9.509, 9.704], [5.906, 7.376, 7.896], [1.924, 2.553, 19.963], [8.782, 2.938, 19.891], [0.798, 7.514, 11.844], [8.734, 7.059, 23.553], [5.306, 8.293, 19.854], [1.731, 8.313, 21.968], [6.595, 6.347, 16.885], [1.734, 0.338, 22.163], [3.483, 9.725, 22.452], [5.233, 8.313, 21.97], [3.306, 5.272, 18.103], [10.486, 5.909, 23.976], [3.483, 3.102, 23.923], [8.734, 5.586, 22.167], [10.483, 8.349, 23.925], [5.232, 3.062, 21.967], [6.979, 3.101, 23.922], [6.983, 8.351, 23.928], [3.485, 0.662, 23.977], [1.906, 9.292, 18.028], [7.019, 1.778, 19.548], [6.895, 9.594, 20.318], [3.484, 4.474, 22.452], [10.483, 9.724, 22.455], [10.013, 7.254, 19.009], [3.496, 4.106, 20.152], [10.484, 3.1, 23.921], [6.982, 0.662, 23.981], [1.734, 3.064, 21.967], [8.947, 2.132, 17.831], [10.29, 4.392, 20.272], [3.484, 5.911, 23.979], [3.465, 9.04, 20.309], [8.732, 8.313, 21.97], [5.235, 0.338, 22.163], [0.255, 5.488, 18.491], [5.253, 4.082, 18.16], [5.232, 5.588, 22.164], [1.09, 6.062, 14.004], [6.983, 9.724, 22.457], [4.87, 1.527, 18.044], [1.735, 7.058, 23.55], [5.101, 2.696, 19.81], [4.793, 6.477, 19.132], [6.684, 0.342, 18.05], [8.732, 0.337, 22.168], [7.2, 7.152, 19.722], [5.234, 1.809, 23.55], [8.59, 4.5, 18.2], [8.733, 1.809, 23.552], [5.233, 7.059, 23.553], [6.982, 5.912, 23.977], [5.205, 9.435, 18.169], [3.515, 10.474, 17.251], [10.464, 1.749, 19.899], [10.484, 0.661, 23.977], [1.734, 1.81, 23.55], [3.24, 3.934, 16.491], [8.51, 9.8, 18.208], [1.669, 8.272, 19.773], [6.982, 4.475, 22.452], [2.025, 1.401, 18.113], [10.484, 4.474, 22.451], [4.088, 6.522, 16.512], [6.994, 4.244, 20.318], [0.023, 9.471, 20.272], [8.674, 8.541, 19.814], [1.736, 5.588, 22.16], [6.602, 5.534, 18.722], [3.479, 8.352, 23.922], [8.732, 3.063, 21.968], [1.668, 2.672, 16.578], [3.653, 9.396, 15.576], [8.829, 3.435, 16.973], [3.158, 1.464, 15.761], [5.693, 7.49, 14.835], [1.508, 6.099, 17.059], [0.028, 0.319, 18.112], [5.48, 4.932, 15.153], [2.072, 7.382, 15.391], [5.173, 2.915, 16.103], [3.554, 1.536, 20.325], [10.225, 3.901, 16.521], [5.91, 9.676, 14.364], [1.971, 6.344, 19.453], [0.282, 1.203, 16.035], [6.278, 0.609, 16.135], [7.653, 3.375, 16.072], [2.56, 10.483, 13.856], [1.612, 3.852, 18.392], [9.836, 10.485, 14.336], [7.914, 9.785, 14.042], [5.484, 6.321, 15.772], [0.96, 9.139, 14.766]]}, "structure_after_r2SCAN": {"cell_angstrom": [10.5, 10.5, 29.0], "elements": "Si O O O O O O O O O Si Si O Si O O O O O Si O O Si Si Si O O Si O O O O O Si Si Si Si O O O Si O Si O O Si O Si O O O O O O O Si Si O O Si O Si Si O O Si O O O O O Si Hf Hf O Hf Hf O O O Hf O Hf O O O O O O O O O O O Hf Hf O O O O O O O O O O O Hf O O O Hf O Hf Hf O Hf O O Hf O Hf Hf O O Hf O O Hf O O Hf Hf O Hf O O O Hf O Hf O O Hf O P O O O Y O Y Y O O Y O O O O Y O Y O P O", "tags": "0100100000001111101000011001101000111101010101101010101100100110000111101112121222122222222111221122211212211212121112121222111221112121111212211111111111111111111111", "positions_angstrom": [[1.001, 0.464, 6.016], [0.731, 9.233, 9.774], [0.733, 9.462, 5.39], [10.414, 1.648, 5.675], [3.387, 9.327, 12.14], [9.079, 9.995, 8.354], [3.467, 5.588, 7.229], [7.79, 6.24, 5.028], [2.524, 7.428, 5.403], [0.857, 7.606, 7.341], [3.625, 1.691, 6.48], [9.263, 5.832, 5.611], [9.028, 1.997, 12.041], [3.96, 8.581, 10.858], [6.275, 1.944, 12.153], [7.509, 4.161, 11.868], [7.727, 6.696, 11.318], [1.061, 4.887, 7.578], [0.417, 0.474, 12.373], [0.24, 6.236, 7.971], [2.949, 3.075, 6.967], [9.174, 3.035, 7.708], [0.988, 7.881, 5.739], [8.371, 5.248, 11.039], [2.432, 3.812, 10.996], [4.939, 6.402, 5.08], [7.831, 2.153, 5.65], [0.032, 1.66, 11.374], [0.365, 6.591, 9.52], [4.55, 7.909, 7.16], [4.64, 1.301, 10.287], [6.599, 3.22, 7.708], [0.977, 0.293, 7.622], [2.572, 4.368, 7.841], [7.59, 2.598, 11.508], [0.053, 10.402, 8.887], [0.666, 5.91, 12.288], [7.438, 9.021, 10.209], [10.41, 6.859, 5.019], [5.347, 8.014, 11.615], [3.802, 6.824, 6.195], [7.653, 2.354, 9.907], [9.294, 2.764, 6.084], [8.239, 4.795, 9.461], [5.089, 1.95, 5.812], [6.642, 7.683, 10.692], [2.725, 4.011, 9.405], [7.906, 3.385, 8.685], [1.187, 2.789, 11.33], [3.947, 0.714, 7.714], [4.064, 1.17, 13.174], [9.305, 6.053, 7.235], [10.353, 1.179, 9.85], [6.349, 5.993, 7.19], [1.992, 5.212, 11.634], [4.658, 1.881, 11.834], [7.565, 9.588, 8.684], [6.233, 4.165, 5.254], [2.814, 7.629, 10.191], [6.339, 5.727, 5.584], [6.504, 0.295, 8.458], [4.918, 0.365, 8.984], [1.193, 7.776, 10.289], [2.498, 0.951, 5.568], [7.126, 8.416, 7.665], [6.422, 2.822, 6.121], [9.533, 4.225, 5.359], [9.865, 5.2, 11.602], [5.86, 6.985, 9.45], [3.806, 3.266, 11.661], [4.516, 9.409, 9.57], [5.906, 7.376, 7.896], [0.87, 2.085, 19.4], [7.72, 2.495, 19.309], [0.74, 7.498, 11.812], [7.659, 6.605, 22.971], [4.258, 7.833, 19.291], [0.655, 7.86, 21.386], [5.644, 5.828, 16.303], [0.659, -0.115, 21.581], [2.408, 9.272, 21.87], [4.158, 7.86, 21.388], [2.295, 4.798, 17.558], [9.411, 5.456, 23.394], [2.408, 2.649, 23.341], [7.658, 5.133, 21.585], [9.408, 7.895, 23.343], [4.156, 2.609, 21.385], [5.904, 2.648, 23.341], [5.908, 7.898, 23.346], [2.409, 0.209, 23.395], [0.869, 8.759, 17.414], [5.986, 1.334, 19.067], [5.857, 9.14, 19.755], [2.408, 4.02, 21.87], [9.408, 9.27, 21.873], [8.99, 6.816, 18.414], [2.441, 3.642, 19.594], [9.409, 2.647, 23.339], [5.907, 0.208, 23.4], [0.659, 2.61, 21.385], [7.832, 1.678, 17.241], [9.238, 3.948, 19.704], [2.409, 5.458, 23.397], [2.392, 8.601, 19.708], [7.657, 7.86, 21.388], [4.16, -0.116, 21.581], [-0.773, 5.034, 17.938], [4.225, 3.639, 17.622], [4.157, 5.134, 21.582], [0.68, 5.844, 13.847], [5.908, 9.27, 21.875], [3.907, 1.095, 17.469], [0.66, 6.605, 22.968], [4.074, 2.267, 19.229], [3.747, 6.029, 18.577], [5.713, -0.096, 17.55], [7.657, -0.116, 21.586], [6.146, 6.71, 19.139], [4.159, 1.355, 22.968], [7.51, 4.031, 17.642], [7.658, 1.356, 22.97], [4.158, 6.605, 22.971], [5.906, 5.459, 23.395], [4.21, 9.014, 17.668], [2.524, 10.087, 16.887], [9.391, 1.304, 19.298], [9.409, 0.208, 23.395], [0.659, 1.357, 22.968], [2.261, 3.459, 15.947], [7.498, 9.326, 17.656], [0.592, 7.79, 19.209], [5.907, 4.021, 21.87], [0.953, 0.935, 17.583], [9.409, 4.021, 21.869], [3.156, 6.06, 15.992], [5.928, 3.806, 19.758], [-1.033, 9.022, 19.701], [7.632, 8.071, 19.237], [0.661, 5.135, 21.578], [5.557, 5.077, 18.152], [2.404, 7.899, 23.34], [7.657, 2.61, 21.386], [0.663, 2.272, 16.057], [2.843, 8.985, 15.278], [7.776, 3.0, 16.4], [2.17, 1.004, 15.335], [4.767, 7.029, 14.307], [0.555, 5.645, 16.599], [-1.04, -0.114, 17.506], [4.469, 4.475, 14.554], [1.243, 7.276, 15.291], [4.205, 2.389, 15.356], [2.518, 1.072, 19.701], [9.193, 3.484, 16.025], [5.282, 9.179, 13.899], [0.912, 5.868, 18.97], [-0.747, 0.851, 15.502], [5.477, 0.142, 15.645], [6.661, 2.972, 15.429], [2.025, 10.165, 13.576], [0.586, 3.39, 17.848], [9.163, 10.205, 13.698], [7.279, 9.36, 13.532], [4.518, 5.841, 15.208], [0.264, 8.954, 14.298]]}, "run_times": ["melt and quench of 2 cells with the learned potential PET-MAD, 64 runs (166 atoms): 2,109 to 5,119 s each on 4 vCPUs (AMD EPYC, Intel Xeon).", "r²SCAN relaxation, 128 runs (166 atoms): 110 to 1,414 s each on 16 vCPUs (AMD EPYC, Intel Xeon).", "HSE06 single point, 4 runs (166 atoms): 738 to 1,141 s each on 16 vCPUs (Intel Xeon)."]}